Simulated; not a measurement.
{"material": "amorphous SiO₂/largely crystalline HfO₂ with an oxide layer of 75% Zr and 25% Lu", "family": "dipole layers between amorphous silica and largely crystalline hafnia", "design": {"dopant": "Zr", "codopant": "Lu", "share": 25}, "added_cations_1e14_per_cm2": {"Lu": 1.81, "Zr": 5.44}, "method": "Learned potentials made this structure. NEP89 quenched the two films, and PET-MAD relaxed them, and then, with every mass set to 25 u, melted the middle of the stack at 5000 K, held it at 3200 K for 4.5 ps, cooled it to 1400 K in 9 ps and then to 100 K, and relaxed it. r²SCAN at 500 eV (PAW, Γ point, dipole correction) then relaxed it for up to 12 steps, towards 0.12 eV/Å. Atoms tagged 0 stayed where the potentials put them, and those tagged 2 moved as one body. The undoped stacks' and crystalline oxides' values were calculated beforehand in the DFT code, with the same PAW files. A threshold shift is the vacuum step of a blank, which is the same stack with a layer of HfO₂, less this stack's.", "check_against_measurements": "This method missed its check: for six elements, differences between mean shifts were 0.32 V off, where 0.25 was allowed and predicting no change gives 0.44. That supports a large change's direction, and not its size. The other quantities are unchecked. No measured shift was compared for Lu. No measured shift was compared for Zr.", "limits": "There is no silicon channel, gate metal or fixed charge, and the layer was put at the interface by hand. The potentials have no explicit long-range electrostatics. PET-MAD's energies favour large dipoles more than r²SCAN's do, so it probably exaggerates differences between layers. The slab's free faces can set its gap. The melt's height is fixed by an assumed volume for each oxide, which the added thickness mostly repeats.", "note": "This is one small glass. Its step scatters from glass to glass by 0.6 to 1.2 V, depending on the layer, so only the mean of many is a prediction. A state's shares are as the DFT code divides it among the atoms, and another division would give other shares.", "zero_of_the_shifts": "The blank only adds HfO₂ to HfO₂, which should shift nothing, yet its vacuum step lies 0.26 ± 0.05 V from that of the stack with no layer, for an unknown cause. So the zero of these shifts is unsure by about that much, and those from the blank were mostly more negative than the measured ones. This layer's mean shift is negative from the blank and positive from the stack with no layer, so the calculation doesn't show which way it moves a threshold.", "threshold_shift_of_all_cells_V": {"mean": -0.093, "standard_error": 0.061, "cells": 127, "mean_from_the_stack_with_no_layer": 0.165}, "r2SCAN": {"vacuum_step_hafnia_less_silica_eV": -0.793, "slab_gap_eV": 4.313, "highest_filled_state_shares": {"O": 0.92, "Si": 0.0, "Hf": 0.03, "Zr": 0.02, "Lu": 0.03}, "lowest_empty_state_shares": {"O": 0.37, "Si": 0.02, "Hf": 0.12, "Zr": 0.47, "Lu": 0.01}, "threshold_shift_V": -0.233, "largest_force_left_eV_per_angstrom": 0.279, "dopants": {"Lu": {"effective_coordination_number": 4.35, "oxygen_bond_angstrom": 2.13, "share_of_its_oxygens_on_Si": 0.33, "share_of_its_oxygens_on_Hf": 0.56}, "Zr": {"effective_coordination_number": 5.06, "oxygen_bond_angstrom": 2.064, "share_of_its_oxygens_on_Si": 0.17, "share_of_its_oxygens_on_Hf": 0.67}}, "Si_O_Si_bridges": 45, "oxygens_on_one_Si": 6, "O_O_bonds": 0}, "structure_from_the_learned_potentials": {"cell_angstrom": [10.5, 10.5, 29.0], "elements": "O Si O Si O O O O O O Si O Si O O O O Si O Si O O O Si O O Si O O O O Si Si Si O O Si O Si O O O O O O O Si Si Si O Si O Si Si O Si O O O O Si O Si Si O O O O O O Si O O Hf O O O O O O O Hf O O Hf O O Hf Hf Hf Hf O O O O O Hf O O O O O Hf O Hf Hf Hf O Hf O Hf Hf O O O Hf O Hf Hf O O O O Hf O O O O O O Hf O O Hf O O Hf O O Hf Hf O O O Zr Lu O O Zr O O O Zr O O Lu O O Zr Zr Zr O O O O O O", "tags": "10001100010110110101101110011001111100011100111000100111100001000000010011211212221112221112221121211221212112211211211221221222211222112112221111111111111111111111111", "positions_angstrom": [[0.987, 3.235, 10.37], [8.499, 0.38, 6.458], [6.005, 5.307, 8.05], [9.253, 5.872, 6.993], [6.673, 2.086, 12.208], [6.689, 3.702, 10.186], [2.183, 1.842, 8.239], [8.112, 10.235, 7.901], [0.698, 2.908, 6.318], [6.182, 9.046, 9.471], [9.8, 2.844, 7.166], [6.624, 7.337, 11.774], [0.968, 1.926, 9.413], [5.594, 0.103, 7.432], [10.293, 3.958, 15.824], [8.986, 0.953, 11.455], [1.512, 9.627, 7.907], [6.93, 8.658, 10.87], [10.091, 1.973, 8.502], [9.214, 7.109, 9.894], [4.23, 4.201, 9.543], [7.318, 10.379, 5.446], [6.849, 1.0, 9.792], [3.87, 4.959, 10.924], [6.951, 9.937, 11.908], [7.854, 5.862, 6.161], [1.434, 7.113, 6.144], [0.287, 9.436, 12.311], [2.868, 8.52, 9.818], [1.994, 0.681, 5.878], [9.397, 4.352, 7.532], [0.709, 7.852, 12.109], [10.478, 0.514, 11.924], [1.323, 3.855, 11.855], [0.503, 7.424, 13.701], [4.597, 8.939, 11.804], [5.011, 2.874, 6.243], [5.503, 6.865, 5.943], [4.252, 7.87, 5.951], [8.471, 8.483, 10.327], [2.323, 7.776, 12.158], [0.899, 0.759, 10.579], [9.069, 6.907, 8.256], [4.816, 9.271, 5.235], [0.161, 7.254, 10.7], [4.288, 6.515, 10.807], [6.295, 3.607, 11.776], [2.5, 8.381, 8.299], [2.096, 2.129, 6.634], [8.59, 2.023, 6.436], [3.569, 7.933, 11.132], [5.71, 4.23, 5.662], [5.738, 3.947, 8.926], [7.733, 6.15, 12.128], [4.849, 2.549, 14.813], [7.382, 0.905, 11.331], [8.477, 5.903, 10.682], [1.685, 7.072, 7.763], [0.053, 6.23, 6.025], [9.991, 10.393, 6.152], [1.025, 9.971, 6.377], [4.75, 4.085, 12.03], [6.66, 10.376, 8.614], [6.28, 5.552, 6.449], [3.852, 8.416, 7.418], [5.303, 1.534, 5.361], [3.381, 3.003, 6.209], [5.571, 2.79, 7.788], [1.128, 8.597, 5.549], [2.254, 2.902, 12.801], [5.718, 0.02, 5.808], [2.946, 6.941, 5.458], [1.232, 5.716, 20.128], [8.29, 9.175, 18.378], [6.465, 9.235, 21.945], [2.587, 8.328, 18.938], [4.82, 5.04, 16.348], [6.463, 3.989, 21.947], [10.293, 8.011, 18.472], [8.216, 3.662, 23.758], [8.215, 8.914, 23.758], [4.713, 5.103, 22.24], [4.924, 7.81, 19.876], [1.218, 0.103, 19.915], [9.992, 1.447, 19.517], [9.964, 9.237, 21.942], [1.222, 1.22, 23.705], [8.214, 10.352, 22.232], [8.538, 3.704, 17.189], [1.165, 9.481, 17.973], [6.519, 6.449, 16.241], [9.967, 1.262, 21.751], [4.716, 1.22, 23.704], [2.962, 3.99, 21.947], [6.425, 10.326, 18.117], [8.198, 0.096, 20.1], [4.716, 10.35, 22.233], [3.293, 9.563, 14.312], [1.212, 3.66, 23.765], [1.218, 2.687, 19.53], [8.543, 6.67, 13.37], [6.464, 6.513, 21.755], [2.964, 7.766, 23.337], [8.186, 5.321, 20.205], [2.964, 2.514, 23.332], [3.015, 1.524, 19.542], [9.965, 2.516, 23.333], [0.672, 10.417, 15.962], [3.392, 6.534, 16.138], [1.21, 8.914, 23.759], [1.214, 5.101, 22.24], [9.85, 6.364, 19.594], [1.89, 8.075, 16.256], [2.967, 1.267, 21.745], [8.274, 2.553, 19.209], [3.044, 6.558, 19.646], [4.71, 3.66, 23.761], [6.523, 6.528, 19.726], [4.511, 9.251, 18.516], [9.968, 3.986, 21.946], [8.207, 1.224, 23.702], [9.815, 10.457, 18.12], [1.22, 6.473, 23.709], [1.213, 10.353, 22.232], [3.168, 2.999, 18.0], [2.969, 6.516, 21.753], [2.963, 9.241, 21.95], [9.964, 6.512, 21.755], [8.216, 6.472, 23.71], [6.664, 5.389, 18.065], [6.585, 1.406, 19.507], [6.463, 1.263, 21.746], [4.716, 8.91, 23.758], [6.465, 7.764, 23.337], [8.407, 2.136, 15.711], [6.382, 2.678, 17.553], [9.965, 7.769, 23.334], [4.697, 5.248, 19.942], [7.609, 7.94, 16.974], [6.462, 2.515, 23.33], [8.216, 5.102, 22.238], [4.715, 6.47, 23.714], [3.034, 0.142, 17.983], [4.644, 0.064, 20.106], [1.257, 3.74, 17.644], [6.355, 1.482, 15.682], [4.795, 7.656, 17.25], [2.46, 5.286, 14.897], [3.15, 3.403, 14.502], [8.073, 7.798, 19.762], [5.141, 7.157, 14.751], [0.18, 1.153, 13.421], [5.121, 8.935, 13.798], [10.255, 2.315, 17.563], [7.983, 5.15, 15.81], [10.0, 5.532, 14.355], [7.157, 4.694, 12.567], [6.197, 10.12, 14.807], [1.452, 9.142, 14.631], [10.448, 1.858, 15.368], [4.93, 3.996, 18.168], [2.35, 5.045, 11.398], [2.656, 5.61, 17.846], [1.851, 2.575, 15.806], [4.893, 2.529, 19.725], [9.977, 4.918, 18.18], [0.086, 4.424, 12.699]]}, "structure_after_r2SCAN": {"cell_angstrom": [10.5, 10.5, 29.0], "elements": "O Si O Si O O O O O O Si O Si O O O O Si O Si O O O Si O O Si O O O O Si Si Si O O Si O Si O O O O O O O Si Si Si O Si O Si Si O Si O O O O Si O Si Si O O O O O O Si O O Hf O O O O O O O Hf O O Hf O O Hf Hf Hf Hf O O O O O Hf O O O O O Hf O Hf Hf Hf O Hf O Hf Hf O O O Hf O Hf Hf O O O O Hf O O O O O O Hf O O Hf O O Hf O O Hf Hf O O O Zr Lu O O Zr O O O Zr O O Lu O O Zr Zr Zr O O O O O O", "tags": "10001100010110110101101110011001111100011100111000100111100001000000010011211212221112221112221121211221212112211211211221221222211222112112221111111111111111111111111", "positions_angstrom": [[1.027, 3.154, 10.343], [8.499, 0.38, 6.458], [6.005, 5.307, 8.05], [9.253, 5.872, 6.993], [6.901, 2.096, 12.156], [6.698, 3.72, 10.181], [2.183, 1.842, 8.239], [8.112, 10.235, 7.901], [0.698, 2.908, 6.318], [6.221, 9.009, 9.391], [9.8, 2.844, 7.166], [6.751, 7.376, 11.856], [0.987, 1.882, 9.368], [5.594, 0.103, 7.432], [10.959, 3.811, 15.518], [9.103, 0.933, 11.25], [1.512, 9.627, 7.907], [6.912, 8.647, 10.817], [10.091, 1.973, 8.502], [9.257, 7.093, 9.89], [4.237, 4.209, 9.536], [7.318, 10.379, 5.446], [6.824, 1.008, 9.769], [3.878, 4.948, 10.922], [7.087, 9.944, 11.846], [7.854, 5.862, 6.161], [1.434, 7.113, 6.144], [0.16, 9.307, 12.034], [2.938, 8.495, 9.796], [1.994, 0.681, 5.878], [9.397, 4.352, 7.532], [0.781, 7.819, 11.934], [10.57, 0.393, 11.705], [1.376, 3.793, 11.802], [0.594, 7.272, 13.452], [4.886, 8.912, 11.593], [5.011, 2.874, 6.243], [5.503, 6.865, 5.943], [4.252, 7.87, 5.951], [8.468, 8.441, 10.288], [2.429, 8.008, 12.118], [1.006, 0.618, 10.389], [9.069, 6.907, 8.256], [4.816, 9.271, 5.235], [0.286, 7.197, 10.517], [4.342, 6.494, 10.873], [6.349, 3.584, 11.778], [2.5, 8.381, 8.299], [2.096, 2.129, 6.634], [8.59, 2.023, 6.436], [3.714, 7.975, 11.088], [5.71, 4.23, 5.662], [5.738, 3.947, 8.926], [7.793, 6.148, 12.26], [5.362, 2.434, 14.24], [7.512, 0.904, 11.234], [8.604, 5.942, 10.849], [1.685, 7.072, 7.763], [0.053, 6.23, 6.025], [9.991, 10.393, 6.152], [1.025, 9.971, 6.377], [4.773, 4.034, 12.009], [6.66, 10.376, 8.614], [6.28, 5.552, 6.449], [3.852, 8.416, 7.418], [5.303, 1.534, 5.361], [3.381, 3.003, 6.209], [5.571, 2.79, 7.788], [1.128, 8.597, 5.549], [2.347, 2.876, 12.722], [5.718, 0.02, 5.808], [2.946, 6.941, 5.458], [1.86, 5.386, 19.638], [8.941, 8.87, 17.866], [7.098, 8.932, 21.467], [3.227, 8.045, 18.488], [5.348, 4.721, 15.842], [7.096, 3.685, 21.468], [10.932, 7.744, 18.038], [8.849, 3.359, 23.279], [8.848, 8.611, 23.28], [5.346, 4.8, 21.762], [5.522, 7.53, 19.478], [1.829, -0.207, 19.456], [10.614, 1.128, 19.069], [10.597, 8.933, 21.464], [1.855, 0.917, 23.227], [8.847, 10.048, 21.754], [9.148, 3.353, 16.881], [1.809, 9.229, 17.558], [7.183, 6.192, 15.694], [10.6, 0.959, 21.272], [5.349, 0.917, 23.226], [3.594, 3.686, 21.469], [7.071, 9.909, 17.755], [8.874, -0.204, 19.632], [5.349, 10.047, 21.754], [3.891, 9.281, 14.13], [1.845, 3.357, 23.287], [1.836, 2.376, 19.158], [8.41, 6.568, 13.674], [7.098, 6.21, 21.277], [3.597, 7.463, 22.858], [8.784, 5.048, 19.726], [3.597, 2.21, 22.854], [3.666, 1.261, 19.094], [10.598, 2.213, 22.855], [1.393, 10.243, 15.521], [4.048, 6.32, 15.734], [1.843, 8.61, 23.281], [1.847, 4.798, 21.761], [10.456, 6.112, 19.156], [2.446, 7.786, 15.916], [3.6, 0.963, 21.266], [8.87, 2.246, 18.778], [3.676, 6.275, 19.19], [5.343, 3.357, 23.282], [7.122, 6.251, 19.242], [5.154, 8.957, 18.091], [10.6, 3.682, 21.468], [8.84, 0.92, 23.224], [10.444, 10.181, 17.619], [1.854, 6.17, 23.23], [1.846, 10.049, 21.753], [3.788, 2.782, 17.677], [3.602, 6.213, 21.274], [3.596, 8.938, 21.472], [10.597, 6.209, 21.277], [8.849, 6.169, 23.232], [7.233, 5.114, 17.576], [7.202, 1.044, 19.056], [7.096, 0.96, 21.268], [5.349, 8.607, 23.28], [7.098, 7.461, 22.859], [9.112, 1.924, 15.314], [7.0, 2.35, 17.048], [10.598, 7.465, 22.856], [5.32, 4.955, 19.473], [8.364, 7.587, 16.432], [7.095, 2.212, 22.852], [8.849, 4.799, 21.759], [5.348, 6.166, 23.236], [3.685, -0.124, 17.554], [5.294, -0.203, 19.645], [1.873, 3.556, 17.364], [7.01, 1.505, 15.044], [5.528, 7.335, 16.875], [3.102, 5.332, 14.319], [3.696, 3.397, 14.149], [8.674, 7.514, 19.257], [5.69, 6.971, 14.392], [0.452, 1.06, 13.104], [5.717, 8.809, 13.585], [10.887, 2.076, 17.189], [8.496, 4.678, 15.437], [10.245, 5.392, 14.282], [7.148, 4.699, 12.579], [6.723, 10.022, 14.642], [2.031, 8.819, 14.322], [11.143, 1.735, 15.01], [5.586, 3.708, 17.708], [2.346, 5.041, 11.331], [3.262, 5.36, 17.388], [2.524, 2.521, 15.535], [5.576, 2.243, 19.255], [10.545, 4.67, 17.789], [0.079, 4.324, 12.56]]}, "run_times": ["melt and quench of 2 cells with the learned potential PET-MAD, 64 runs (167 atoms): 2,313 to 8,141 s each on 4 vCPUs (AMD EPYC, Intel Xeon).", "r²SCAN relaxation, 128 runs (167 atoms): 123 to 738 s each on 16 vCPUs (AMD EPYC, Intel Xeon).", "HSE06 single point, 4 runs (167 atoms): 659 to 696 s each on 16 vCPUs (AMD EPYC)."]}